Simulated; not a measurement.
{"formula": "Y6Pt2AsSe3", "space_group": "C2/m", "property": "relaxed structure and formation energy", "method": {"name": "r²SCAN", "program": "dft", "known_error": "On compounds other than oxides and halides in our tests, it missed measured formation enthalpies by 0.06 eV per atom and volumes by 1.6% on average. Its competing phases and elements may have used any of our builds. Put on one zero, their energies agreed within 0.13 meV per atom in nine of ten, but about one magnetic run in fifty ended in another state."}, "notes": ["A learned potential took the relaxation's first steps, and DFT finished it. No distortion of lower symmetry was looked for, except any that an order of spins or orbitals brings, so the crystal may be unstable against one.", "In our tests the cohesive energies of 22 transition metals missed by 0.4 eV per atom on average, and a compound carries its elements' errors in proportion.", "The states at the Fermi level are averaged over about 0.1 eV.", "A label such as Y1 counts that element's sites, in the structure's order.", "Our list of phases has no other structure of this formula, so none was compared."], "values": {"formation_energy_eV_per_atom": -1.76, "energy_above_hull_meV_per_atom": 43, "cohesive_energy_eV_per_atom": 5.64, "band_gap_eV": 0.0, "states_at_fermi_level_per_eV_per_atom": 0.25, "unenhanced_sommerfeld_coefficient_mJ_per_K2_per_mol_of_atoms": 0.6, "density_g_per_cm3": 6.95, "volume_Å3_per_atom": 24.61, "magnetic_order": "antiferromagnetic", "kind_of_order_is_decided_in_this_method": true, "net_moment_μB_per_formula_unit": 0.0, "formation_energy_with_spin_orbit_eV_per_atom": -1.753, "band_gap_with_spin_orbit_eV": 0.0, "states_at_fermi_level_with_spin_orbit_per_eV_per_atom": 0.3, "dimensions_of_bonding": 3, "is_polar": false, "nearest_neighbours_Å": {"Y–Pt": 2.82, "Y–As": 2.86, "Y–Se": 2.91}, "neighbours": {"Y1": "3 Pt (2 at 2.82 and 1 at 2.85 Å) and 3 Se (1 at 2.91 and 2 at 2.99 Å)", "Y2": "2 Pt at 2.82 Å, 1 As at 2.93 Å and 3 Se (2 at 2.99 and 1 at 3.08 Å)", "Y3": "2 As at 2.86 Å, 1 Pt at 2.86 Å and 3 Se (2 at 2.96 and 1 at 3.01 Å)", "Pt": "6 Y (4 at 2.82, 1 at 2.85 and 1 at 2.86 Å) [octahedron, angles 87 to 98°]", "As": "6 Y (4 at 2.86 and 2 at 2.93 Å) [AsY₆ octahedron, angles 85 to 95°]", "Se1": "6 Y (2 at 2.91 and 4 at 2.96 Å) [SeY₆ octahedron, angles 85 to 95°]", "Se2": "6 Y (4 at 2.99, 1 at 3.01 and 1 at 3.08 Å) [SeY₆ octahedron, angles 80 to 97°]"}, "shortest_distances_of_other_pairs_Å": {"Pt–Pt": 3.71, "Y–Y": 3.9}, "lowest_mixture_of_other_formulas": [{"formula": "Y6PtSe5", "space_group": "C2/m", "share_of_atoms": 0.4, "formation_energy_eV_per_atom": -1.953, "structure_is_from": "Alexandria"}, {"formula": "Y2AsSe", "space_group": "R-3m", "share_of_atoms": 0.333, "formation_energy_eV_per_atom": -1.984, "structure_is_by_analogy": true}, {"formula": "YPt", "space_group": "Pnma", "share_of_atoms": 0.267, "formation_energy_eV_per_atom": -1.351, "structure_is_from": "the Materials Project"}], "energy_above_that_mixture_meV_per_atom": 43}, "structure": {"cell": {"a": 18.297, "b": 4.044, "c": 8.323, "beta": 106.49}, "sites": [["Y", "4i", 0.1657, 0, 0.5892], ["Y", "4i", 0.1669, 0, 0.1179], ["Y", "4i", 0.4895, 0, 0.7518], ["Pt", "4i", 0.3265, 0, 0.6421], ["As", "2a", 0, 0, 0], ["Se", "2c", 0, 0, 0.5], ["Se", "4i", 0.3389, 0, 0.15]], "relaxed_in": "r²SCAN", "before_relaxation": {"source": "a calculated one from the Alexandria database", "space_group": "C2/m", "cell": {"a": 18.299, "b": 4.049, "c": 8.37, "beta": 106.32}, "sites": [["Y", "4i", 0.1659, 0, 0.5877], ["Y", "4i", 0.1666, 0, 0.1143], ["Y", "4i", 0.492, 0, 0.7524], ["Pt", "4i", 0.3277, 0, 0.6454], ["As", "2a", 0, 0, 0], ["Se", "2c", 0, 0, 0.5], ["Se", "4i", 0.3382, 0, 0.1508]]}}, "notes_on_the_results": {"notes": ["The values with spin–orbit coupling rest on a further run, with no atom moved and the spins started along c. All the others leave it out. The coupling's change in the states at the Fermi level is only rough, above all near a band's edge, since its tetrahedra aren't corrected for the bands' curvature.", "The hull is built from a list of measured and predicted phases of these elements, in the same method. Most of those were relaxed by a learned potential and then loosely by DFT, which in a few left the potential's cell as it was. Unlike the crystal, the competing phases and elements weren't searched for opposed orders of spins that no one atom holds, which could lower some of them.", "Through its 3 Se, Y1 shares edges with 3 Y, and corners with 9 Y (Y–Se–Y 80 to 180°). Through its 1 As and 3 Se, Y2 shares edges with 5 Y, and corners with 10 Y (Y–Se/As–Y 80 to 180°). Through its 2 As and 3 Se, Y3 shares edges with 8 Y, and corners with 9 Y (Y–As/Se–Y 85 to 180°). That count leaves out Pt.", "The formation energy is relative to hcp Y (ferromagnetic in r²SCAN, unlike the real metal; the moments lower that metal by about 40 meV per Y atom), fcc Pt, black As (not its usual form) and trigonal Se.", "Each spin is spread over several atoms or lies between them. The spin density's absolute value adds up to 1.57 μB per formula unit, and the moments within atomic spheres, without their signs, to 0.31. The state that counts as parallel spins has a net moment of 0.48 μB per formula unit. DFT often gives a metal weak moments that the real one lacks, so this one's may not be real."]}, "run_times": {"relaxation_and_ground_state": ["The learned potential PET-MAD, first guess at the structure, which DFT may not use (12 atoms): 12 s on 4 vCPUs (Intel Xeon).", "r²SCAN single point, 2 runs (12 atoms): 14 s (135 k-points, light settings) and 19 s (36 k-points, spin-polarised) on 4 vCPUs.", "r²SCAN single point, 11 runs: from 11 s (12 atoms, 288 k-points) to 49 s (24 atoms, 60 k-points, spin-polarised, light settings) on 16 vCPUs (AMD EPYC), summing to 3.7 min.", "r²SCAN relaxation, 4 runs (12 atoms): from 14 s (135 k-points, 4 steps) to 39 s (288 k-points, spin-polarised, 5 steps) on 16 vCPUs (AMD EPYC), summing to 2.0 min.", "r²SCAN single point, 21 runs (spin-polarised): from 23 s (12 atoms, 80 k-points, light settings) to 5.3 min (24 atoms, 144 k-points) on 4 vCPUs (Intel Xeon), summing to 44 min.", "r²SCAN single point, 2 runs (24 atoms, 144 k-points, spin-polarised): 1.7 to 1.8 min each on 16 vCPUs (Intel Xeon).", "r²SCAN relaxation (24 atoms, 80 k-points, spin-polarised, 6 steps): 1.9 min on 16 vCPUs (Intel Xeon).", "r²SCAN single point with band energies (24 atoms, 144 k-points, bands at 131 k-points, spin-polarised): 1.8 min on 16 vCPUs (Intel Xeon).", "r²SCAN single point with density of states (24 atoms, 40 k-points, 320-point k-mesh for the density of states, spin-polarised): 83 s on 16 vCPUs (Intel Xeon).", "r²SCAN+SOC single point with density of states (24 atoms, 40 k-points, 320-point k-mesh for the density of states): 20 min on 16 vCPUs (Intel Xeon).", "Together these used 12 vCPU-hours."]}}